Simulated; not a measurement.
{"material": "amorphous SiO₂/largely crystalline HfO₂ with an oxide layer of 75% Ge and 25% Y", "family": "dipole layers between amorphous silica and largely crystalline hafnia", "design": {"dopant": "Ge", "codopant": "Y", "share": 25}, "added_cations_1e14_per_cm2": {"Ge": 5.44, "Y": 1.81}, "method": "Learned potentials made this structure. NEP89 quenched the two films, and PET-MAD relaxed them, and then, with every mass set to 25 u, melted the middle of the stack at 5000 K, held it at 3200 K for 4.5 ps, cooled it to 1400 K in 9 ps and then to 100 K, and relaxed it. r²SCAN at 500 eV (PAW, Γ point, dipole correction) then relaxed it for up to 12 steps, towards 0.12 eV/Å. Atoms tagged 0 stayed where the potentials put them, and those tagged 2 moved as one body. The undoped stacks' and crystalline oxides' values were calculated beforehand in the DFT code, with the same PAW files. A threshold shift is the vacuum step of a blank, which is the same stack with a layer of HfO₂, less this stack's.", "check_against_measurements": "This method missed its check: for six elements, differences between mean shifts were 0.32 V off, where 0.25 was allowed and predicting no change gives 0.44. That supports a large change's direction, and not its size. The other quantities are unchecked. No measured shift was compared for Ge. Measured with Y alone, in other stacks: −0.14 V for 0.1 nm of its oxide, and −0.22 V for 0.7 nm (Zheng et al., IEEE Transactions on Electron Devices, 2022).", "limits": "There is no silicon channel, gate metal or fixed charge, and the layer was put at the interface by hand. The potentials have no explicit long-range electrostatics. PET-MAD's energies favour large dipoles more than r²SCAN's do, so it probably exaggerates differences between layers. The slab's free faces can set its gap. The melt's height is fixed by an assumed volume for each oxide, which the added thickness mostly repeats.", "note": "This is one small glass. Its step scatters from glass to glass by 0.6 to 1.2 V, depending on the layer, so only the mean of many is a prediction. A state's shares are as the DFT code divides it among the atoms, and another division would give other shares.", "zero_of_the_shifts": "The blank only adds HfO₂ to HfO₂, which should shift nothing, yet its vacuum step lies 0.26 ± 0.05 V from that of the stack with no layer, for an unknown cause. So the zero of these shifts is unsure by about that much, and those from the blank were mostly more negative than the measured ones. This layer's mean shift is negative from the blank and positive from the stack with no layer, so the calculation doesn't show which way it moves a threshold.", "threshold_shift_of_all_cells_V": {"mean": -0.084, "standard_error": 0.071, "cells": 126, "mean_from_the_stack_with_no_layer": 0.177}, "r2SCAN": {"vacuum_step_hafnia_less_silica_eV": -1.339, "slab_gap_eV": 4.098, "highest_filled_state_shares": {"O": 0.96, "Si": 0.02, "Hf": 0.01, "Ge": 0.0, "Y": 0.01}, "lowest_empty_state_shares": {"O": 0.56, "Si": 0.03, "Hf": 0.15, "Ge": 0.25, "Y": 0.02}, "threshold_shift_V": -0.664, "largest_force_left_eV_per_angstrom": 0.107, "dopants": {"Ge": {"effective_coordination_number": 4.13, "oxygen_bond_angstrom": 1.774, "share_of_its_oxygens_on_Si": 0.45, "share_of_its_oxygens_on_Hf": 0.5}, "Y": {"effective_coordination_number": 4.85, "oxygen_bond_angstrom": 2.277, "share_of_its_oxygens_on_Si": 0.18, "share_of_its_oxygens_on_Hf": 0.91}}, "Si_O_Si_bridges": 42, "oxygens_on_one_Si": 12, "O_O_bonds": 0}, "structure_from_the_learned_potentials": {"cell_angstrom": [10.5, 10.5, 30.0], "elements": "O O Si O Si Si Si O O O O Si O O O O O O O Si O Si O Si O Si Si O O Si O Si O O O O O Si O O Si O Si Si O O Si O O O O Si Si O O O Si O Si O O O O O O O O Si O Si Si O Hf O O Hf O Hf O O Hf O Hf O O O O O Hf Hf O O Hf O O O O Hf O O Hf O O O O O O O Hf Hf O O O O Hf O Hf O Hf Hf O O Hf Hf Hf O O Hf O O Hf O Hf O O O O Hf O Hf O O O O Ge O Ge Ge Y O O Ge O Ge O O O O O Ge O O Y O O O O", "tags": "01110001101101101001010101101101101111000100010111111011000110001001110122111111122221211221121121211211112212212122222112221121222221112211212111111111111111111111111", "positions_angstrom": [[1.367, 3.552, 9.353], [2.812, 5.434, 10.711], [7.052, 4.638, 9.878], [3.792, 6.33, 12.991], [2.68, 0.043, 7.558], [1.785, 3.06, 7.857], [7.221, 2.867, 6.242], [4.124, 9.702, 13.756], [0.015, 9.765, 12.101], [1.906, 1.447, 7.79], [7.611, 0.594, 11.464], [4.384, 4.972, 16.499], [5.672, 4.278, 8.945], [9.934, 8.052, 13.802], [7.933, 8.157, 11.256], [3.459, 10.0, 8.904], [4.84, 3.844, 12.828], [0.466, 3.497, 6.932], [2.461, 7.602, 8.884], [0.428, 2.425, 12.309], [6.526, 1.433, 5.841], [2.876, 6.742, 11.688], [8.234, 2.994, 7.594], [7.231, 9.6, 10.918], [9.153, 5.465, 6.864], [4.171, 4.962, 13.76], [8.48, 1.849, 10.854], [6.089, 9.77, 7.075], [9.535, 0.94, 9.959], [5.355, 10.348, 12.896], [8.081, 5.749, 9.183], [0.217, 0.032, 10.69], [1.095, 3.854, 11.899], [5.876, 3.805, 6.455], [0.885, 9.883, 14.89], [1.354, 7.1, 12.128], [6.85, 5.564, 11.268], [2.18, 3.943, 10.703], [10.291, 7.312, 8.177], [7.688, 7.738, 7.652], [4.943, 3.433, 7.766], [9.339, 2.49, 12.06], [8.811, 6.591, 7.985], [9.366, 3.856, 6.712], [3.839, 0.305, 6.41], [3.614, 8.026, 11.002], [5.399, 0.698, 6.807], [3.339, 2.846, 11.036], [9.284, 6.138, 12.215], [7.098, 7.025, 13.544], [1.167, 3.872, 16.102], [0.042, 6.769, 13.036], [7.758, 6.712, 12.059], [5.242, 8.067, 8.865], [7.646, 3.135, 10.264], [0.593, 2.256, 13.908], [3.756, 8.474, 9.436], [8.5, 3.417, 5.322], [6.584, 8.789, 8.242], [3.205, 1.958, 13.726], [2.736, 4.396, 14.381], [1.533, 9.385, 7.262], [3.312, 3.668, 7.555], [7.314, 9.8, 9.291], [6.38, 10.416, 14.2], [0.505, 9.265, 9.654], [5.182, 1.82, 7.997], [10.324, 9.638, 13.722], [5.134, 5.112, 15.061], [4.059, 2.469, 12.444], [1.046, 8.33, 8.44], [1.121, 1.292, 11.307], [8.345, 9.633, 23.143], [4.847, 0.569, 24.67], [5.108, 9.025, 18.59], [4.104, 7.556, 17.676], [1.579, 9.769, 20.978], [3.015, 5.084, 20.364], [2.273, 8.134, 18.457], [8.429, 9.631, 21.045], [10.146, 10.354, 20.101], [10.092, 5.501, 22.862], [1.34, 4.382, 23.147], [3.095, 0.245, 22.859], [3.093, 5.493, 22.852], [2.937, 3.084, 19.698], [10.095, 0.25, 22.851], [7.935, 1.159, 16.417], [2.014, 3.162, 17.908], [6.594, 6.969, 24.244], [1.342, 0.567, 24.672], [0.292, 6.315, 16.762], [5.005, 0.5, 18.448], [1.34, 3.01, 24.621], [3.01, 0.505, 18.902], [2.066, 1.636, 16.372], [4.839, 3.011, 24.625], [6.876, 2.146, 20.589], [3.092, 2.967, 22.665], [3.079, 6.106, 16.289], [6.627, 8.959, 20.398], [8.342, 5.821, 24.678], [4.122, 6.791, 19.727], [1.226, 4.363, 21.11], [5.545, 8.003, 15.8], [10.191, 0.538, 18.162], [10.093, 8.224, 22.664], [6.593, 8.222, 22.66], [0.588, 6.831, 18.945], [10.094, 6.971, 24.249], [4.844, 5.82, 24.666], [1.684, 6.81, 20.666], [10.095, 2.974, 22.664], [4.927, 1.6, 20.443], [3.094, 6.966, 24.24], [3.094, 8.219, 22.656], [10.095, 1.718, 24.245], [6.595, 0.25, 22.853], [6.595, 1.716, 24.249], [2.876, 1.36, 20.751], [8.212, 4.038, 20.994], [8.345, 0.568, 24.671], [1.344, 9.633, 23.142], [3.094, 1.716, 24.249], [10.137, 3.263, 20.576], [5.236, 5.753, 17.629], [8.343, 8.263, 24.617], [2.986, 8.348, 20.477], [4.843, 8.261, 24.614], [8.346, 3.009, 24.619], [4.843, 4.378, 23.146], [6.595, 5.497, 22.855], [8.344, 4.385, 23.149], [0.059, 3.136, 18.606], [8.849, 1.636, 20.121], [9.304, 5.752, 18.784], [1.346, 8.261, 24.615], [4.845, 9.632, 23.143], [4.7, 9.406, 21.082], [8.781, 2.144, 17.895], [1.346, 5.82, 24.673], [7.843, 6.222, 16.23], [6.589, 2.971, 22.668], [0.861, 1.596, 20.716], [2.005, 2.63, 14.863], [5.085, 1.268, 12.2], [9.18, 5.434, 17.049], [1.496, 5.514, 15.587], [6.55, 5.281, 19.617], [6.996, 3.028, 18.823], [0.507, 5.744, 14.191], [7.194, 7.486, 15.245], [3.306, 8.992, 16.361], [4.67, 9.601, 15.428], [4.927, 4.525, 20.975], [6.789, 0.308, 19.39], [5.805, 9.391, 11.682], [3.844, 3.563, 16.977], [8.864, 3.777, 16.726], [7.884, 0.02, 15.15], [8.085, 8.894, 15.777], [5.128, 0.438, 16.477], [1.406, 10.074, 16.936], [10.289, 8.584, 19.155], [2.031, 5.167, 18.565], [9.074, 0.166, 13.928], [7.051, 7.275, 19.699]]}, "structure_after_r2SCAN": {"cell_angstrom": [10.5, 10.5, 30.0], "elements": "O O Si O Si Si Si O O O O Si O O O O O O O Si O Si O Si O Si Si O O Si O Si O O O O O Si O O Si O Si Si O O Si O O O O Si Si O O O Si O Si O O O O O O O O Si O Si Si O Hf O O Hf O Hf O O Hf O Hf O O O O O Hf Hf O O Hf O O O O Hf O O Hf O O O O O O O Hf Hf O O O O Hf O Hf O Hf Hf O O Hf Hf Hf O O Hf O O Hf O Hf O O O O Hf O Hf O O O O Ge O Ge Ge Y O O Ge O Ge O O O O O Ge O O Y O O O O", "tags": "01110001101101101001010101101101101111000100010111111011000110001001110122111111122221211221121121211211112212212122222112221121222221112211212111111111111111111111111", "positions_angstrom": [[1.367, 3.552, 9.353], [2.788, 5.431, 10.704], [7.033, 4.645, 9.865], [3.682, 6.34, 12.993], [2.68, 0.043, 7.558], [1.785, 3.06, 7.857], [7.221, 2.867, 6.242], [3.949, 9.644, 13.579], [-0.111, 9.787, 12.048], [1.906, 1.447, 7.79], [7.564, 0.602, 11.447], [4.206, 4.898, 16.425], [5.672, 4.278, 8.945], [9.816, 8.022, 13.706], [7.859, 8.172, 11.259], [3.459, 10.0, 8.904], [4.76, 3.848, 12.776], [0.466, 3.497, 6.932], [2.461, 7.602, 8.884], [0.387, 2.4, 12.244], [6.526, 1.433, 5.841], [2.81, 6.752, 11.664], [8.234, 2.994, 7.594], [7.182, 9.614, 10.902], [9.153, 5.465, 6.864], [4.058, 4.942, 13.709], [8.427, 1.844, 10.812], [6.089, 9.77, 7.075], [9.477, 0.936, 9.905], [5.219, 10.298, 12.789], [8.081, 5.749, 9.183], [0.155, 0.034, 10.645], [1.078, 3.827, 11.882], [5.876, 3.805, 6.455], [0.752, 9.842, 14.813], [1.273, 7.128, 12.038], [6.767, 5.571, 11.224], [2.169, 3.938, 10.7], [10.291, 7.312, 8.177], [7.688, 7.738, 7.652], [4.943, 3.433, 7.766], [9.305, 2.492, 11.992], [8.811, 6.591, 7.985], [9.366, 3.856, 6.712], [3.839, 0.305, 6.41], [3.581, 8.023, 10.995], [5.399, 0.698, 6.807], [3.309, 2.818, 10.988], [9.202, 6.128, 12.098], [6.988, 6.994, 13.478], [1.0, 3.817, 15.962], [-0.049, 6.764, 12.922], [7.676, 6.71, 12.011], [5.242, 8.067, 8.865], [7.607, 3.139, 10.237], [0.524, 2.165, 13.828], [3.756, 8.474, 9.436], [8.5, 3.417, 5.322], [6.584, 8.789, 8.242], [3.154, 1.925, 13.683], [2.62, 4.347, 14.288], [1.533, 9.385, 7.262], [3.312, 3.668, 7.555], [7.314, 9.8, 9.291], [6.236, 10.247, 14.081], [0.505, 9.265, 9.654], [5.182, 1.82, 7.997], [10.187, 9.612, 13.656], [5.003, 5.064, 15.02], [4.011, 2.454, 12.41], [1.046, 8.33, 8.44], [1.082, 1.274, 11.238], [8.063, 9.585, 22.952], [4.565, 0.521, 24.479], [4.851, 9.02, 18.427], [3.903, 7.5, 17.533], [1.294, 9.733, 20.802], [2.754, 5.059, 20.192], [2.051, 8.084, 18.274], [8.157, 9.602, 20.845], [9.873, 10.34, 19.918], [9.811, 5.453, 22.671], [1.059, 4.334, 22.956], [2.813, 0.197, 22.668], [2.812, 5.445, 22.661], [2.667, 3.048, 19.571], [9.813, 0.202, 22.66], [7.64, 1.126, 16.277], [1.764, 3.1, 17.784], [6.313, 6.921, 24.053], [1.061, 0.519, 24.48], [0.086, 6.26, 16.591], [4.741, 0.492, 18.25], [1.058, 2.962, 24.43], [2.737, 0.459, 18.732], [1.897, 1.572, 16.289], [4.558, 2.963, 24.434], [6.604, 2.135, 20.394], [2.811, 2.919, 22.474], [2.909, 6.04, 16.183], [6.346, 8.949, 20.197], [8.06, 5.773, 24.486], [3.873, 6.781, 19.594], [0.942, 4.344, 20.923], [5.337, 7.942, 15.679], [9.934, 0.543, 17.986], [9.812, 8.176, 22.473], [6.312, 8.174, 22.47], [0.347, 6.804, 18.763], [9.813, 6.923, 24.058], [4.562, 5.772, 24.475], [1.419, 6.787, 20.486], [9.813, 2.926, 22.472], [4.658, 1.573, 20.231], [2.813, 6.918, 24.049], [2.812, 8.171, 22.465], [9.814, 1.67, 24.054], [6.314, 0.202, 22.662], [6.313, 1.668, 24.058], [2.62, 1.316, 20.589], [7.933, 4.018, 20.816], [8.063, 0.52, 24.48], [1.062, 9.585, 22.952], [2.813, 1.668, 24.058], [9.871, 3.238, 20.392], [5.023, 5.692, 17.564], [8.062, 8.215, 24.426], [2.713, 8.331, 20.29], [4.562, 8.213, 24.423], [8.064, 2.961, 24.428], [4.562, 4.33, 22.955], [6.313, 5.449, 22.664], [8.063, 4.337, 22.958], [-0.192, 3.117, 18.435], [8.576, 1.613, 19.933], [9.087, 5.691, 18.627], [1.064, 8.213, 24.424], [4.564, 9.584, 22.952], [4.413, 9.402, 20.898], [8.52, 2.132, 17.713], [1.064, 5.772, 24.482], [7.606, 6.173, 16.162], [6.307, 2.923, 22.477], [0.598, 1.565, 20.524], [1.916, 2.573, 14.79], [5.04, 1.262, 12.163], [8.982, 5.376, 16.886], [1.34, 5.459, 15.462], [6.351, 5.272, 19.487], [6.746, 3.021, 18.631], [0.407, 5.704, 14.039], [7.001, 7.453, 15.174], [3.075, 8.891, 16.193], [4.427, 9.509, 15.269], [4.668, 4.49, 20.797], [6.519, 0.306, 19.204], [5.699, 9.409, 11.534], [3.644, 3.492, 16.887], [8.671, 3.731, 16.516], [7.698, -0.055, 15.056], [7.904, 8.842, 15.736], [4.864, 0.373, 16.282], [1.183, 9.993, 16.877], [10.106, 8.6, 18.902], [1.801, 5.131, 18.401], [8.927, 0.116, 13.884], [6.812, 7.279, 19.5]]}, "run_times": ["melt and quench of 2 cells with the learned potential PET-MAD, 64 runs (167 atoms): 2,322 to 6,673 s each on 4 vCPUs (AMD EPYC, Intel Xeon).", "r²SCAN relaxation, 127 runs (167 atoms): 107 to 737 s each on 16 vCPUs (AMD EPYC, Intel Xeon).", "HSE06 single point, 4 runs (167 atoms): 471 to 529 s each on 16 vCPUs (AMD EPYC)."]}